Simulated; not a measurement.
{"formula": "La2RuSe", "space_group": "P4mm", "property": "orbital make-up of the electronic states", "method": {"name": "r²SCAN+rVV10, with Löwdin's projections of the states", "program": "our DFT code", "known_error": "In our tests on 61 crystals, our DFT code and VASP agreed within 0.05 eV on a centre and 1 point on a share nine times in ten, but another choice of orbitals often changes a share by 10 to 60% of itself, and typically moves a centre by 0.1 eV, or by 0.3 for an early metal's d and 0.7 for a metal's p."}, "notes": ["Our DFT code projects the states on free atoms' orbitals, made orthogonal by Löwdin's method, and our own script averages over energy, so counts and shares are approximate.", "A shell's centre is the mean energy of the middle 80% of its filled states, over all its element's atoms, and its marks are the means around their 10% and 90% points. Its count includes its share of the bonds, so a formally empty shell has one too.", "Energies are from the Fermi level, and states are counted down to −12 eV, or −17 for La 5d and Se 4p. A shell may have gaps between its marks, so its centre is a mean and needn't be a level. Weight in a distant band can pull a mark far out, and the centre too.", "Densities of states are of both spins, and are converged to about 5%, except beside narrow peaks and in dips. Those at the Fermi level are averaged over about 0.1 eV, so beside a steep edge they take in its tail.", "The rest of the states lies in shells that aren't named, such as most elements' outer s, or in no orbital, as between the atoms. Most metals' empty p shells aren't projected on, so their neighbours' counts and shares take in part of that weight.", "The d shell of La is wide enough to take in part of the neighbours' states, so its weight in the filled states and at the Fermi level can be too high.", "The f shell of La is empty in the free atom, so its count is mixed in from other states, and its weight in the filled states and at the Fermi level depends much on the projection.", "These states are calculated without spin–orbit coupling, which would split Se 4p."], "values": {"filled_shells": {"La 5d": {"electrons_per_atom": 2.0, "centre_eV": -2.54, "lower_mark_eV": null, "upper_mark_eV": -0.9}, "La 4f": {"electrons_per_atom": 0.3, "centre_eV": -1.79, "lower_mark_eV": -3.3, "upper_mark_eV": -0.7}, "Ru 4d": {"electrons_per_atom": 7.4, "centre_eV": -1.78, "lower_mark_eV": -2.5, "upper_mark_eV": -0.9}, "Se 4p": {"electrons_per_atom": 4.6, "centre_eV": -3.72, "lower_mark_eV": -4.5, "upper_mark_eV": -2.6}}, "states_at_the_fermi_level_per_eV_per_atom": 0.22, "mean_states_per_eV_per_atom_in_ranges_from_the_fermi_level": {"−1.5 to 0 eV": 0.65, "−0.3 to 0 eV": 0.19, "0 to 0.3 eV": 0.23, "0 to 1.5 eV": 0.6}, "shares_at_the_fermi_level_percent": {"La 5d": 43, "Ru 4d": 17, "La 4f": 6, "Se 4p": 1, "the rest": 32}, "states_at_the_fermi_level_per_eV_per_atom_of_its_element": {"La 5d": 0.19, "La 4f": 0.028, "Ru 4d": 0.15, "Se 4p": 0.009}}, "structure": {"cell": {"a": 4.282, "c": 6.023}, "sites": [["La", "1a", 0, 0, 0], ["La", "1b", 0.5, 0.5, 0.4291], ["Ru", "1a", 0, 0, 0.3891], ["Se", "1b", 0.5, 0.5, 0.9261]], "relaxed_in": "r²SCAN+rVV10", "starting_structure": "a calculated one from the Alexandria database"}, "ground_state": {"method": "r²SCAN+rVV10", "program": "our DFT code", "energy_above_hull_meV_per_atom": 76, "magnetic_order": "none"}, "notes_on_the_results": {"notes": ["Part of La 5d lies far down, among the s bands, which pull its lower mark down to −6.3 eV, so that isn't given as a value.", "Within 1.5 eV of the Fermi level the density of states, per eV and atom and averaged over about 0.1 eV, is highest (1.32) at +1.45 eV. Within 1.5 eV of the Fermi level it is lowest (0.17) at −0.10 eV."]}, "run_times": {"this_property": ["Our DFT code, r²SCAN+rVV10 single point with density of states (4 atoms, 384 k-points, 2,475-point k-mesh for the density of states): 43 s on 4 vCPUs (AMD EPYC)."]}}